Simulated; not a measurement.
{"material": "amorphous Al₈₀Ca₂₀ oxynitride with 41% N", "nominal_atomic_percent": {"Al": 37.01, "Ca": 9.25, "N": 22.03, "O": 31.71}, "how_its_cells_were_made": "The learned potential PET-MAD-S 1.6 cooled 6 melts of about 98 atoms (starting temperature 3400 to 4100 K) at 75 to 89 K/ps, with its pressure corrected to DFT's, to 45% of their starting temperature, and then to 300 K in a few ps. VASP, in r²SCAN+rVV10 without spin, then relaxed each glass's atoms and volume at 0 K. Springs kept the hot anions from pairing. So fast a quench leaves more disorder than a real glass has, and the composition may really crystallise or unmix.", "cell": "Number 1 of 6. One cell's values scatter about the glass's.", "atoms_in_the_cell": {"Al": 35, "Ca": 9, "N": 21, "O": 30}, "structure": {"method": "A learned potential's quench, last relaxed in r²SCAN+rVV10 by our DFT code.", "cubic_cell_side_angstrom": 10.453, "positions_angstrom": {"Al": [[2.55, 4.65, 5.21], [3.57, 1.98, 4.49], [0.2, 9.07, 9.61], [1.06, 2.64, 2.97], [5.36, 9.59, 9.66], [6.96, 6.52, 6.34], [7.15, 8.46, 4.12], [6.26, 2.98, 2.56], [8.29, 0.41, 9.72], [1.82, 3.77, 0.32], [2.0, 5.64, 2.83], [0.59, 0.81, 0.83], [4.26, 4.17, 1.84], [0.53, 1.26, 5.56], [1.61, 5.23, 8.12], [1.29, 8.45, 2.04], [3.9, 7.65, 7.63], [5.18, 6.07, 4.04], [8.62, 3.09, 4.12], [7.69, 8.07, 0.7], [5.8, 1.09, 7.83], [9.13, 3.19, 1.01], [10.13, 4.06, 5.99], [8.29, 2.35, 7.04], [3.5, 7.9, 4.45], [2.89, 2.6, 7.47], [1.35, 10.18, 3.86], [6.94, 4.87, 0.69], [6.42, 6.8, 8.99], [5.74, 3.44, 5.7], [5.49, 1.28, 0.69], [8.89, 4.99, 8.73], [5.06, 9.52, 5.69], [6.25, 0.93, 4.07], [2.72, 9.7, 10.23]], "Ca": [[0.2, 2.16, 8.82], [8.76, 6.22, 3.16], [0.01, 6.41, 0.4], [1.9, 9.95, 7.34], [3.78, 6.79, 0.07], [8.71, 9.69, 6.46], [8.71, 0.06, 2.35], [5.1, 3.58, 9.02], [0.04, 7.33, 6.14]], "N": [[1.8, 1.51, 4.18], [5.37, 7.98, 4.43], [3.74, 3.35, 5.89], [9.48, 2.28, 5.57], [6.81, 2.7, 4.31], [1.17, 5.05, 6.34], [8.93, 9.16, 10.32], [0.51, 10.08, 2.23], [6.51, 2.67, 7.19], [9.35, 1.49, 0.35], [1.75, 8.15, 0.3], [8.14, 7.5, 5.35], [5.45, 3.16, 0.83], [4.65, 0.56, 4.8], [1.27, 0.19, 9.68], [6.41, 0.67, 9.62], [2.79, 5.04, 1.27], [2.24, 3.66, 8.94], [6.11, 8.08, 10.21], [3.28, 6.09, 4.19], [0.42, 9.87, 5.41]], "O": [[9.11, 4.71, 4.71], [6.0, 9.91, 7.12], [4.22, 10.41, 0.48], [8.13, 6.32, 0.8], [5.55, 7.09, 7.44], [6.4, 1.1, 2.24], [3.46, 8.56, 6.16], [0.02, 5.76, 8.79], [1.66, 2.24, 1.31], [4.31, 3.01, 3.19], [5.74, 5.48, 9.92], [8.76, 0.93, 8.03], [1.52, 4.18, 3.71], [9.29, 3.75, 7.58], [4.11, 1.53, 8.14], [8.14, 4.04, 10.01], [0.12, 4.21, 0.7], [9.73, 2.55, 2.8], [0.65, 6.82, 2.63], [2.45, 8.79, 3.41], [7.79, 3.92, 2.06], [7.73, 6.1, 7.97], [1.47, 1.69, 7.0], [7.44, 10.17, 4.47], [3.79, 8.97, 8.86], [6.03, 5.25, 5.41], [2.93, 6.42, 8.3], [0.19, 8.58, 7.93], [7.77, 8.33, 2.48], [5.57, 5.35, 2.45]]}}, "density": {"method": "The volume that VASP's r²SCAN+rVV10 gave after the learned potential's quench.", "known_error": "It was 4% from the measured density (root mean square) in 45 oxide glasses and dense films.", "g_per_cm3": 3.02}, "thermal_conductivity": {"method": "Calculated by the harmonic theory of Allen and Feldman, in r²SCAN+rVV10 without spin, by our plane-wave PAW DFT code. That relaxed the cell's atoms again at its volume, to 0.003 eV/Å, and found its force constants by perturbation theory, at 500 eV and Γ. They were interpolated to 4×4×4 wavevectors, with the long-ranged forces of the Born charges. A mode's diffusivity sums its couplings to the others by the heat flux, and we gave that sum's delta function a Gaussian's standard deviation of 1.5 meV, which is four spacings of the lower half of the modes. The modes have Bose–Einstein statistics, and the structure is frozen at every temperature. Anharmonicity, the long free paths of sound waves, any electrons' heat and a film's interfaces are left out.", "known_error": "It usually reads low, and it failed its check on films. For about 55 bulk oxide glasses at room temperature, it gave a median 0.8 of the measured value, and 0.65 to 1.1 for eight in ten. About a quarter of those were measured as diffusivities, which we multiplied by our own heat capacities. For 19 oxide and nitride films the median was 0.8 too, but that range was 0.5 to 1.6, and it predicted the changes between one laboratory's films no better than assuming none. In–Zn and In–Ga–Zn oxides read 0.45 to 0.75, and no oxide of Hf or Zr could be checked. Other temperatures are nearly unchecked, and the cold values can be much lower still, as Si₃N₄'s was at 100 K.", "at_300_k_w_per_m_k": 1.3, "along_x_y_and_z_at_300_k_w_per_m_k": [1.22, 1.31, 1.37], "by_temperature_w_per_m_k": {"100 K": 0.537, "150 K": 0.825, "200 K": 1.04, "250 K": 1.19, "300 K": 1.3, "400 K": 1.43, "500 K": 1.51, "600 K": 1.56}}, "dielectric_response": {"method": "Perturbation theory in r²SCAN+rVV10 by our DFT code, on a shifted 2×2×2 mesh, with the ions' part from the harmonic modes at Γ. One soft mode can dominate that part in a cell.", "known_error": "These weren't themselves checked against measurements. In 356 oxide cells both constants were a median 2% above those of a method in VASP, whose static constant erred by about 25% against measured oxides. That one was 1.6 to 1.8 times too high for five of nine films with much La or Zr, and only 0.4 to 0.6 of the four highest measured constants, those of Nb₂O₅, SrTa₂O₆, LaLuO₃ and a bismuth borate.", "electronic_dielectric_constant": 3.48, "static_dielectric_constant": 10.8, "mean_born_charges_e": {"Al": 2.56, "Ca": 2.37, "N": -2.33, "O": -2.07}}, "run_times": ["r²SCAN+rVV10 relaxation, perturbation theory with a field and Allen–Feldman sums in our DFT code (95 atoms): 296 s on 16 vCPUs (AMD EPYC)."]}